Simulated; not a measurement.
{"formula": "FeSb2O4", "space_group": "Pbam", "property": "relaxed structure and ground state", "method": {"name": "revPBE", "program": "dft", "in_general": "The crystal is relaxed with density functional theory in a plane-wave PAW code, using revPBE, a GGA functional, with spin. DFT starts from a learned potential's guess (PET-MAD or PET-OMat) where that lies near the starting structure, and from the starting structure too where the guess goes far. A few collinear magnetic orders are tried wherever a moment survives, and the relaxation keeps the starting symmetry unless such an order lowers it. All this is at 0 K, for perfectly ordered crystals, without zero-point energy, spin–orbit coupling, a Hubbard U or long-range dispersion forces."}, "structure": {"cell": {"a": 8.743, "b": 9.054, "c": 5.944}, "sites": [["Fe", "4e", 0, 0, 0.2234], ["Sb", "4g", 0.1599, 0.3252, 0], ["Sb", "4h", 0.1819, 0.6748, 0.5], ["O", "4g", 0.1461, 0.1076, 0], ["O", "4h", 0.0971, 0.1339, 0.5], ["O", "8i", 0.1824, 0.8303, 0.249]], "relaxed_in": "revPBE", "starting_structure": "a measured one from the Crystallography Open Database", "before_relaxation": {"space_group": "P4_2/mbc", "cell": {"a": 8.59, "c": 5.913}, "sites": [["Fe", "4d", 0, 0.5, 0.25], ["Sb", "8h", 0.1659, 0.1764, 0], ["O", "8g", 0.1794, 0.6794, 0.25], ["O", "8h", 0.1412, 0.3982, 0]]}}, "values": {"volume_Å3_per_atom": 16.81, "density_g_per_cm3": 5.13, "formation_energy_eV_per_atom": -1.056, "band_gap_eV": 0.45, "least_direct_gap_eV": 0.45, "magnetic_order": "antiferromagnetic", "net_spin_moment_μB_per_formula_unit": 0.0, "largest_atomic_spin_moment_μB": 3.37}, "measured": ["Measured at an unlisted temperature, in space group P4_2/mbc: a = 8.590 Å and c = 5.913 Å (Tschermaks Mineralogische und Petrographische Mitteilungen 22, 236, 1975; COD 9009583). The relaxed volume is 7.8% larger. The relaxed crystal is less symmetric than the measured one: its cell's shape differs by strains of up to 2.7%, and its atoms are displaced by up to 0.16 Å."], "notes_on_the_results": {"notes": ["Relaxed FeSb₂O₄: space group Pbam, 28 atoms in the primitive cell, 16.81 Å³ per atom, 5.13 g/cm³", "The crystal began in space group P4_2/mbc with 28 atoms in the primitive cell, and lost some of that symmetry.", "Neighbours: Fe has 6 O (2 at 2.08, 2 at 2.21 and 2 at 2.22 Å) and 1 Fe at 2.66 Å [FeO₆ octahedron, angles 81 to 101°]. Sb1 has 3 O (1 at 1.97 and 2 at 2.02 Å) [SbO₃ trigonal pyramid]. Sb2 has 3 O (1 at 1.97 and 2 at 2.05 Å) [SbO₃ trigonal pyramid]. O1 has 1 Sb at 1.97 Å and 2 Fe at 2.08 Å. O2 has 1 Sb at 1.97 Å and 2 Fe at 2.21 Å. O3 has 2 Sb at 2.02 and 2.05 Å and 1 Fe at 2.22 Å. The shortest Fe–Sb distance is 3.52 Å and Sb–Sb 3.55 Å.", "Formation energy: −1.056 eV per atom, from ferromagnetic bcc Fe (space group Im-3m), rhombohedral Sb (space group R-3m) and O₂ molecules.", "Magnetism: antiferromagnetic, with no net moment. Spins are parallel out to 5.94 Å, and opposed in all of the Fe–Fe pairs at 6.29 Å and in all at 6.83 Å. The spins form alternating (010) layers, 4.5 Å apart. In the usual tetragonal axes of the undistorted crystal, they are (100) layers. The moments within atomic spheres, whose radii are about 0.4 of each atom's shortest bond and so grow with it, are Fe ±3.37, O2 ±0.06, O1 ±0.10 μB.", "This is the lowest state found from 11 collinear starts. On the structure to which parallel spins first relaxed, rougher runs with fewer k-points give the states these energies in meV per Fe, by the share of Fe–Fe pairs that are opposed: this order (none at 3.00 Å and all at 6.28 Å), −10.4; none at 3.00 Å and half at 6.28 Å, −4.0; parallel, 0; half at 3.00 Å and half at 6.28 Å, +18.2; all at 3.00 Å and none at 6.28 Å, +38. With each relaxed and with the full k-points, this state lies 13.1 meV per Fe below parallel spins. The list leaves out further states, from +41 up. In the list, the states at −10.4, −4.0, 0 and +18.2 are metals.", "Parallel spins gain 22 meV per Fe by a distortion that changes the crystal's symmetry, to which an opposed order led, and the comparison allows for that.", "Band gap (revPBE): 0.45 eV, direct, at the zone-boundary point k = (0.5, 0, 0.5). The conduction bands are as low at a point near k = (0.26, 0.32, 0), to within 0.01 eV. Here k is in the reciprocal axes of the conventional cell."]}, "run_times": {"this_calculation": ["The learned potential PET-OMat, first guess at the structure, which DFT may not use (28 atoms): 13 s on 4 vCPUs (AMD EPYC).", "revPBE single point, 10 runs (28 atoms): from 11 s (54 k-points, light settings) to 51 s (54 k-points, spin-polarised, light settings) on 4 vCPUs (AMD EPYC), summing to 4.2 min.", "revPBE single point, 16 runs (spin-polarised): from 12 s (56 atoms, 24 k-points, light settings) to 82 s (28 atoms, 180 k-points) on 16 vCPUs, summing to 9.8 min.", "revPBE relaxation, 3 runs (spin-polarised): from 44 s (28 atoms, 90 k-points, 8 steps) to 1.9 min (28 atoms, 90 k-points, 7 steps) on 16 vCPUs, summing to 3.9 min.", "revPBE single point with band energies, 3 runs (28 atoms, 90 k-points, spin-polarised): from 30 s (bands at 54 k-points) to 3.1 min (bands at 123 k-points) on 16 vCPUs (AMD EPYC), summing to 4.2 min.", "Together these used 5.1 vCPU-hours."]}}